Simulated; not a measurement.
{"formula": "Pb2(BO3)F", "space_group": "P6_3/m", "property": "orbital make-up of the electronic states", "method": {"name": "r²SCAN, with Löwdin's projections of the states", "program": "our DFT code", "known_error": "In our tests on 61 crystals, our DFT code and VASP agreed within 0.05 eV on a centre and 1 point on a share nine times in ten, but another choice of orbitals often changes a share by 10 to 60% of itself, and typically moves a centre by 0.1 eV, or by 0.3 for an early metal's d and 0.7 for a metal's p."}, "notes": ["Our DFT code projects the states on free atoms' orbitals, made orthogonal by Löwdin's method, and our own script averages over energy, so counts and shares are approximate.", "A shell's centre is the mean energy of the middle 80% of its filled states, over all its element's atoms, and its marks are the means around their 10% and 90% points. Its count includes its share of the bonds, so a formally empty shell has one too.", "What a shell has below the lowest energy that is counted, as in the 2s bands of N, O and F, is left out, so its count can be short.", "Energies are from the valence-band top, and states are counted down to −12 eV, or −17 for Pb 6s. A shell may have gaps between its marks, so its centre is a mean and needn't be a level. Weight in a distant band can pull a mark far out, and the centre too.", "The shares of the highest filled and the lowest empty state are means over any states that are degenerate with them. Those within 0.3 eV can differ, since a flatter band nearby can outweigh that state.", "The rest of the states lies in shells that aren't named, such as most elements' outer s, or in no orbital, as between the atoms.", "These states are calculated without spin–orbit coupling, which would split Pb 6p.", "The remaining notes are on the crystal's structure and ground state.", "The gap in r²SCAN is typically 20 to 30% too narrow, by our tests.", "With spin–orbit coupling a gap in r²SCAN is usually too narrow, so it needn't be nearer the real one than the gap without."], "caution": "The crystal's structure or ground state is in some doubt; see the notes after the results.", "values": {"filled_shells": {"Pb 6s": {"electrons_per_atom": 1.8, "centre_eV": -5.13, "lower_mark_eV": -7.4, "upper_mark_eV": -0.5}, "Pb 6p": {"electrons_per_atom": 1.0, "centre_eV": -2.79, "lower_mark_eV": -5.4, "upper_mark_eV": -0.4}, "B 2p": {"electrons_per_atom": 1.0, "centre_eV": -4.22, "lower_mark_eV": -6.4, "upper_mark_eV": -2.4}, "O 2p": {"electrons_per_atom": 4.9, "centre_eV": -2.71, "lower_mark_eV": -6.2, "upper_mark_eV": -0.5}, "F 2p": {"electrons_per_atom": 5.6, "centre_eV": -2.85, "lower_mark_eV": -4.4, "upper_mark_eV": -1.3}}, "shares_within_0.3_eV_of_the_valence_band_top_percent": {"O 2p": 60, "Pb 6s": 19, "Pb 6p": 10, "F 2p": 10, "the rest": 1}, "shares_within_0.3_eV_of_the_conduction_band_bottom_percent": {"Pb 6p": 73, "O 2p": 7, "Pb 6s": 4, "F 2p": 2, "B 2p": 1, "the rest": 13}, "shares_of_the_highest_filled_state_percent": {"O 2p": 58, "Pb 6s": 18, "F 2p": 14, "Pb 6p": 9, "the rest": 1}, "shares_of_the_lowest_empty_state_percent": {"Pb 6p": 74, "Pb 6s": 4, "O 2p": 3, "F 2p": 3, "B 2p": 1, "the rest": 15}}, "structure": {"cell": {"a": 7.292, "c": 14.668}, "sites": [["Pb", "12i", 0.0118, 0.3252, 0.1065], ["B", "6h", 0.0071, 0.6414, 0.25], ["O", "6h", 0.0014, 0.4489, 0.25], ["O", "12i", 0.0072, 0.7318, 0.1674], ["F", "2b", 0, 0, 0], ["F", "4f", "1/3", "2/3", 0.0705]], "relaxed_in": "r²SCAN", "starting_structure": "a measured one from the Crystallography Open Database"}, "ground_state": {"method": "r²SCAN", "program": "our DFT code", "energy_above_hull_meV_per_atom": 0, "magnetic_order": "none"}, "notes_on_the_results": {"notes": ["The remaining notes are on the crystal's structure and ground state.", "The ground state's band edges weren't searched for again with spin–orbit coupling, so its gap with that may be too wide."]}, "run_times": {"this_property": ["Our DFT code, r²SCAN single point with density of states (42 atoms, 48 k-points, 324-point k-mesh for the density of states): 57 s on 16 vCPUs (AMD EPYC)."]}}